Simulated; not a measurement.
{"formula": "K2LiSbI6", "space_group": "R3", "property": "orbital make-up of the electronic states", "method": {"name": "r²SCAN+rVV10, with Löwdin's projections of the states", "program": "our DFT code", "known_error": "In our tests on 61 crystals, our DFT code and VASP agreed within 0.05 eV on a centre and 1 point on a share nine times in ten, but another choice of orbitals often changes a share by 10 to 60% of itself, and typically moves a centre by 0.1 eV, or by 0.3 for an early metal's d and 0.7 for a metal's p."}, "notes": ["Our DFT code projects the states on free atoms' orbitals, made orthogonal by Löwdin's method, and our own script averages over energy, so counts and shares are approximate.", "A shell's centre is the mean energy of the middle 80% of its filled states, over all its element's atoms, and its marks are the means around their 10% and 90% points. Its count includes its share of the bonds, so a formally empty shell has one too.", "Energies are from the valence-band top, and states are counted down to −17 eV. A shell may have gaps between its marks, so its centre is a mean and needn't be a level. Weight in a distant band can pull a mark far out, and the centre too.", "The shares of the highest filled and the lowest empty state are means over any states that are degenerate with them. Those within 0.3 eV can differ, since a flatter band nearby can outweigh that state.", "The rest of the states lies in shells that aren't named, such as most elements' outer s, or in no orbital, as between the atoms. Most metals' empty p shells aren't projected on, so their neighbours' counts and shares take in part of that weight.", "These states are calculated without spin–orbit coupling, which would split I 5p and Sb 5p.", "The remaining notes are on the crystal's structure and ground state.", "The gap of a halide in r²SCAN+rVV10 is typically 25 to 35% too narrow, by our tests.", "With spin–orbit coupling a gap in r²SCAN+rVV10 is usually too narrow, so it needn't be nearer the real one than the gap without."], "caution": "The crystal's structure or ground state is in some doubt; see the notes after the results.", "structure": {"cell": {"a": 8.283, "c": 19.975}, "sites": [["K", "3a", 0, 0, 0], ["K", "3a", 0, 0, 0.4915], ["Li", "3a", 0, 0, 0.2664], ["Sb", "3a", 0, 0, 0.7728], ["I", "9b", 0.0048, 0.5937, 0.5277], ["I", "9b", 0.0794, 0.3312, 0.3565]], "relaxed_in": "r²SCAN+rVV10", "starting_structure": "a calculated one from the Alexandria database"}, "values": {"filled_shells": {"K 3p": {"electrons_per_atom": 6.0, "centre_eV": -13.06, "lower_mark_eV": -13.1, "upper_mark_eV": -12.9}, "Sb 5s": {"electrons_per_atom": 2.0, "centre_eV": -8.03, "lower_mark_eV": -12.2, "upper_mark_eV": -0.5}, "Sb 5p": {"electrons_per_atom": 2.4, "centre_eV": null, "lower_mark_eV": null, "upper_mark_eV": -2.4}, "I 5p": {"electrons_per_atom": 5.5, "centre_eV": -1.42, "lower_mark_eV": -3.1, "upper_mark_eV": -0.5}}, "shares_within_0.3_eV_of_the_valence_band_top_percent": {"I 5p": 85, "Sb 5s": 13, "the rest": 2}, "shares_within_0.3_eV_of_the_conduction_band_bottom_percent": {"Sb 5p": 54, "I 5p": 28, "the rest": 18}, "shares_of_the_highest_filled_state_percent": {"I 5p": 85, "Sb 5s": 14, "the rest": 1}, "shares_of_the_lowest_empty_state_percent": {"Sb 5p": 54, "I 5p": 23, "the rest": 23}}, "ground_state": {"method": "r²SCAN+rVV10", "program": "our DFT code", "energy_above_hull_meV_per_atom": 41, "magnetic_order": "none"}, "notes_on_the_results": {"notes": ["Part of Sb 5p lies far down, among the s bands, which pull its lower mark down to −10.0 eV, and can pull its centre too, which comes out at −3.87 eV, so neither is given as a value.", "The highest energy at which K 3p holds most of the states is −12.99 eV, and the next band begins 0.40 eV above that.", "The remaining notes are on the crystal's structure and ground state.", "The crystal's relaxation moved far from the starting structure."]}, "run_times": {"this_property": ["Our DFT code, r²SCAN+rVV10 single point with density of states (10 atoms, 4×4×4 k-mesh, 8×8×8 k-mesh for the density of states): 22 s on 16 vCPUs (AMD EPYC)."]}}